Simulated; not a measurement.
{"formula": "TlH2PO3", "space_group": "Pna2_1", "property": "band gap", "method": {"name": "HSE06, without phonons or spin–orbit coupling, but for the values that name the coupling", "program": "dft", "known_error": "In our tests on 56 compounds of Tl, Pb or Bi, HSE06 without spin–orbit coupling missed the measured gap by 0.5 eV on average, and was usually too wide."}, "notes": ["The change that spin–orbit coupling makes to the gap is from HSE06 made self-consistent with it.", "In our tests on 16 gaps under 4 eV, HSE06 with the coupling was 0.2 eV narrower than measured on average, and it can be 1 eV narrower in an ionic crystal."], "structure": {"cell": {"a": 6.655, "b": 6.842, "c": 8.879}, "sites": [["Tl", "4a", 0.0079, 0.0556, 0], ["H", "4a", 0.0543, 0.3917, 0.3688], ["H", "4a", 0.2186, 0.6969, 0.2185], ["P", "4a", 0.0333, 0.5091, 0.747], ["O", "4a", 0.1334, 0.6535, 0.6438], ["O", "4a", 0.1491, 0.5885, 0.1606], ["O", "4a", 0.1671, 0.3507, 0.8133]], "relaxed_in": "r²SCAN", "starting_structure": "a calculated one from the Materials Cloud three-dimensional crystals database, as copied in the data set Massive Atomic Diversity"}, "values": {"band_gap_eV": 4.85, "gap_type": "direct", "valence_top_at": "Γ", "conduction_bottom_at": "Γ", "least_direct_gap_eV": 4.85, "band_gap_with_spin_orbit_eV": 4.63, "least_direct_gap_with_spin_orbit_eV": 4.63}, "ground_state": {"method": "r²SCAN", "program": "dft", "energy_above_hull_meV_per_atom": 9, "band_gap_eV": 4.14, "band_gap_with_spin_orbit_eV": 3.92, "magnetic_order": "none"}, "run_times": {"this_property": ["HSE06 single point with band energies, 2 runs (28 atoms): 27 s (8 k-points, bands at 2 k-points) and 61 s (3×3×3 k-mesh, bands at 7 k-points) on 16 vCPUs (AMD EPYC).", "HSE06+SOC single point with band energies (28 atoms, 8 k-points, bands at 2 k-points): 2.7 min on 16 vCPUs (AMD EPYC).", "Together these used 67 vCPU-minutes."]}}